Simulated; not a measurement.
{"formula": "KGaCl4", "space_group": "Pnna", "property": "lattice thermal conductivity", "of": {"temperature_K": 600}, "method": {"name": "the phonons' Boltzmann equation with three-phonon, four-phonon and isotope scattering, and wave-like tunnelling between branches, on forces from r²SCAN+rVV10", "program": "The DFT code, phono3py 4.13 and FourPhonon 1.3, with our own scripts for the force constants", "known_error": "In our tests near 300 K, some in PBEsol, crystals that were too anharmonic for this method or had imaginary modes came out at 0.3 to 4 times the measured value."}, "notes": ["An element's sites are numbered in the order in which the structure lists them.", "Wavevectors q are in the reciprocal axes of the conventional cell.", "The remaining notes are on the crystal's structure and ground state.", "The gap of a halide in r²SCAN+rVV10 is typically 25 to 35% too narrow, by our tests."], "caution": "Some of these results are doubtful; see the notes after them.", "structure": {"cell": {"a": 7.262, "b": 9.621, "c": 9.531}, "sites": [["K", "4d", 0.1804, 0.25, 0.25], ["Ga", "4c", 0.25, 0, 0.6832], ["Cl", "8e", 0.0121, 0.0454, 0.8164], ["Cl", "8e", 0.1663, 0.6768, 0.9459]], "relaxed_in": "r²SCAN+rVV10", "starting_structure": "a measured one from the Crystallography Open Database"}, "values": {"conductivity_W_per_m_K": null}, "ground_state": {"method": "r²SCAN+rVV10", "program": "dft", "energy_above_hull_meV_per_atom": 0, "magnetic_order": "none"}, "notes_on_the_results": {"notes": ["The conductivity isn't settled, since in displacements as large as thermal motion's at 600 K the cubic forces are 32.5% of the harmonic ones, and we trust force constants of the lattice at rest only up to 30%. The fitted force constants give no imaginary phonon.", "Its phonons' widths are on average 19.5% of their frequencies, counting none as over 100%, where we trust this perturbation theory only up to 8%. Without four-phonon scattering, whose calculated rates are unsure once they are so high, the mean width would be 10.1%. The solution itself came to 0.37 W/(m K), as a mean over directions. That and the figures below may be far off, and count as no values. In our tests, crystals that were too anharmonic mostly came out at 0.4 to 0.9 times their measured conductivities, but CuI at 4 times. The force constants were fitted to the forces in 58 randomly displaced supercells, with Born charges found by perturbation theory with r²SCAN.", "By direction, the solution came to 0.43 W/(m K) along a, 0.37 along b and 0.31 along c.", "The heat capacity is 1.47 MJ/(m³ K). In displacements as large as classical thermal motion's, the cubic forces are 33% of the harmonic ones. The strongest bonds set that figure, which says little of a loosely held atom. Over all the modes, most of which carry little heat, the phonons' widths are on average 19.5% of their frequencies, and would be 10.1% without four-phonon scattering. Four-phonon collisions make 36% of the scattering of those that carry the heat.", "Half of the heat is carried by phonons below 27 cm⁻¹, and nine tenths below 103, in a spectrum that reaches 396 and whose widest gap runs from 183 to 339. Half is carried by free paths of over 2.2 nm, in modes that hold 0.82% of the heat capacity. Half is carried by phonons that are faster than 1.6 km/s, and half by those that live longer than 1.4 ps. These medians follow whichever modes still carry the heat, so more scattering can raise them.", "By frequency, in steps of 20 cm⁻¹ from zero, the shares of the heat are 33, 40, 9, 6, 2, 4, 2 and 1%, with 4% above 160. By branch, counted from the lowest at each wavevector, the first 6 carry 21, 19, 11, 18, 3 and 1%, and the other 66 together 25%.", "These are the 8 modes with the largest shares of the heat on this mesh of 343 wavevectors, each with its number of equivalent wavevectors, its frequency, speed and lifetime, and their joint share: branch 4 at q = (1/7, 0, 0), ×2, 23 cm⁻¹, 3.3 km/s, 4.1 ps, 3.4%; branch 4 at q = (1/7, 0, 1/7), ×4, 26 cm⁻¹, 3.0 km/s, 2.9 ps, 2.8%; branch 4 at q = (0, 0, 1/7), ×2, 17 cm⁻¹, 3.3 km/s, 4.4 ps, 2.5%; branch 2 at q = (1/7, 1/7, 0), ×4, 14 cm⁻¹, 1.8 km/s, 6.4 ps, 2.3%; branch 3 at q = (0, 1/7, 0), ×2, 14 cm⁻¹, 2.8 km/s, 5.5 ps, 2.2%; branch 1 at q = (1/7, 1/7, 1/7), ×8, 15 cm⁻¹, 1.6 km/s, 4.4 ps, 2.1%; branch 4 at q = (1/7, 1/7, 1/7), ×8, 30 cm⁻¹, 2.7 km/s, 1.4 ps, 2.0%; branch 2 at q = (1/7, 1/7, 1/7), ×8, 18 cm⁻¹, 2.1 km/s, 2.2 ps, 1.8%. The modes nearest Γ also stand for the longer waves that the mesh misses, so their shares, and those of the lowest frequencies, depend on the mesh. The four-phonon rates are sampled at random, so the lifetime and share of a mode that is scattered mostly that way can be far off.", "It would be 26% higher without four-phonon scattering, the same with one isotope of each element, and the same by relaxation times. Tunnelling between modes gives 70% of it, or 0.26 W/(m K), which is left out of the shares of the heat above. Our own correction for the longest sound waves, which phono3py's mesh samples poorly, gives 4% of the conductivity. In grains of 100 nm, whose walls scatter every phonon, it is 0.36 W/(m K), or 97% as much. That includes 0.26 W/(m K) of tunnelling, which was calculated again with the walls' scattering added to the modes' widths. Of the heat in those grains, tunnelling aside, half is carried below 28 cm⁻¹ and nine tenths below 106, and the lowest three branches carry 51%. With tunnelling, the conductivity within such a grain is 0.42 W/(m K) along a, 0.36 along b and 0.30 along c. Tunnelling isn't calculated again for the mean values without four-phonon scattering and with one isotope of each element, but is held at 0.26 W/(m K).", "By the fitted force constants, the lowest optical mode at Γ is 16 cm⁻¹, moving the atoms mostly along b, with 55% of its kinetic energy on Cl (30% on Cl1 and 25% on Cl2), 25% on Ga and 20% on K; and the lowest mode of the waves that double the cell, at q = (0, 0, 1/2), is 14 cm⁻¹, moving the atoms mostly along b, with 59% of its kinetic energy on Cl (33% on Cl2 and 26% on Cl1), 27% on Ga and 14% on K. Under 40 cm⁻¹ the fit can be off by tens of cm⁻¹, and can hide a weak instability. A mode can be low because its atoms are heavy, so these shares needn't show which atom is held most loosely.", "At 600 K its phonons are strongly damped. Heat then also shifts their frequencies, which is left out, and can change the value by a third or more.", "In its harmonic spectrum, by frozen waves, a mode at Γ or on the zone's boundary is too soft, beside the calculation's noise, to be sure of its frequency or that it's real.", "The remaining notes are on the crystal's structure and ground state.", "Its volume ends 5% smaller than in the measured structure from which it began, which is beyond the usual error.", "The crystal's relaxation began in space group P2_1/c with 24 atoms in the primitive cell, and ended within 0.03 Å of the higher symmetry of space group Pnna."]}, "run_times": {"this_property": ["Drawing of randomly displaced supercells: 2 s on 4 vCPUs (AMD EPYC).", "r²SCAN+rVV10 single point, 60 runs: from 8 s (72 atoms, 2 k-points) to 35 s (120 atoms, 4 k-points) on 16 vCPUs (AMD EPYC), summing to 14 min.", "r²SCAN+rVV10 single point, 2 runs (72 atoms, 1 k-point): 15 to 17 s each on 4 vCPUs (AMD EPYC).", "r²SCAN DFPT permittivity and Born charges with their ground state (24 atoms, 16 k-points, further k-points of its own for the field's response): 32 s on 16 vCPUs (AMD EPYC).", "phono3py and FourPhonon, phonon Boltzmann transport with three-phonon scattering and randomly sampled four-phonon processes, after a fit of force constants to given forces (24 atoms, 343 three-phonon q-points): 5.8 min on 16 vCPUs (AMD EPYC).", "Together these used 5.4 vCPU-hours."]}}